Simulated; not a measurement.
{"material": "amorphous SiO₂/largely crystalline HfO₂ with an oxide layer of 75% W and 25% Lu", "family": "dipole layers between amorphous silica and largely crystalline hafnia", "design": {"dopant": "Lu", "codopant": "W", "share": 75}, "added_cations_1e14_per_cm2": {"Lu": 1.81, "W": 5.44}, "method": "Learned potentials made this structure. NEP89 quenched the two films, and PET-MAD relaxed them, and then, with every mass set to 25 u, melted the middle of the stack at 5000 K, held it at 3200 K for 4.5 ps, cooled it to 1400 K in 9 ps and then to 100 K, and relaxed it. r²SCAN at 500 eV (PAW, Γ point, dipole correction) then relaxed it for up to 12 steps, towards 0.12 eV/Å. Atoms tagged 0 stayed where the potentials put them, and those tagged 2 moved as one body. The undoped stacks' and crystalline oxides' values were calculated beforehand in the DFT code, with the same PAW files. A threshold shift is the vacuum step of a blank, which is the same stack with a layer of HfO₂, less this stack's.", "check_against_measurements": "This method missed its check: for six elements, differences between mean shifts were 0.32 V off, where 0.25 was allowed and predicting no change gives 0.44. That supports a large change's direction, and not its size. The other quantities are unchecked. No measured shift was compared for Lu. No measured shift was compared for W.", "limits": "There is no silicon channel, gate metal or fixed charge, and the layer was put at the interface by hand. The potentials have no explicit long-range electrostatics. PET-MAD's energies favour large dipoles more than r²SCAN's do, so it probably exaggerates differences between layers. The slab's free faces can set its gap. The melt's height is fixed by an assumed volume for each oxide, which the added thickness mostly repeats.", "note": "This is one small glass. Its step scatters from glass to glass by 0.6 to 1.2 V, depending on the layer, so only the mean of many is a prediction. A state's shares are as the DFT code divides it among the atoms, and another division would give other shares.", "zero_of_the_shifts": "The blank only adds HfO₂ to HfO₂, which should shift nothing, yet its vacuum step lies 0.26 ± 0.05 V from that of the stack with no layer, for an unknown cause. So the zero of these shifts is unsure by about that much, and those from the blank were mostly more negative than the measured ones. This layer's mean shift is negative from the blank and positive from the stack with no layer, so the calculation doesn't show which way it moves a threshold.", "threshold_shift_of_all_cells_V": {"mean": -0.038, "standard_error": 0.074, "cells": 126, "mean_from_the_stack_with_no_layer": 0.243}, "r2SCAN": {"vacuum_step_hafnia_less_silica_eV": -0.534, "slab_gap_eV": 2.73, "highest_filled_state_shares": {"O": 0.95, "Si": 0.0, "Hf": 0.05, "Lu": 0.0, "W": 0.0}, "lowest_empty_state_shares": {"O": 0.41, "Si": 0.0, "Hf": 0.01, "Lu": 0.0, "W": 0.58}, "threshold_shift_V": -0.861, "largest_force_left_eV_per_angstrom": 0.094, "dopants": {"Lu": {"effective_coordination_number": 6.24, "oxygen_bond_angstrom": 2.235, "share_of_its_oxygens_on_Si": 0.0, "share_of_its_oxygens_on_Hf": 0.54}, "W": {"effective_coordination_number": 4.43, "oxygen_bond_angstrom": 1.829, "share_of_its_oxygens_on_Si": 0.04, "share_of_its_oxygens_on_Hf": 0.33}}, "Si_O_Si_bridges": 47, "oxygens_on_one_Si": 2, "O_O_bonds": 0}, "structure_from_the_learned_potentials": {"cell_angstrom": [10.5, 10.5, 30.0], "elements": "O O Si O Si O O O O O Si Si O O O O O O O Si O O Si O O O O O Si O O O O Si O Si O Si O O Si O O O Si O O O Si O Si Si Si Si Si O O O O O O O O O Si Si Si Si O Si O Si O O O Hf O O O O O O O Hf Hf O O O O O Hf Hf O O O O O O Hf Hf O O Hf O Hf O O Hf Hf O Hf Hf O O Hf O Hf O O Hf O O O O O O Hf O Hf O O Hf O O O Hf O Hf Hf O O Hf Hf O O Lu O W O O O Lu O O O O O W O W O O O W O O O W W O O O O", "tags": "11101100100001111100010011001010101110101001101101000000001100000111111121221212111222211121221111211111122112211222122221212222112211121122211211111111111111111111111111111", "positions_angstrom": [[2.422, 3.626, 11.789], [10.211, 4.659, 9.344], [2.446, 0.293, 9.295], [2.556, 7.418, 8.541], [2.183, 2.058, 11.789], [8.541, 1.594, 12.774], [2.048, 0.667, 7.714], [3.734, 3.728, 5.78], [1.438, 9.586, 9.676], [0.396, 8.59, 7.496], [4.088, 7.032, 8.191], [5.14, 9.681, 6.662], [4.251, 5.845, 7.103], [3.343, 1.431, 12.698], [5.37, 10.498, 12.127], [7.807, 3.999, 12.121], [0.166, 7.323, 9.704], [0.784, 5.623, 11.523], [7.866, 5.01, 7.392], [4.957, 4.532, 6.465], [5.914, 10.472, 7.863], [8.286, 10.459, 8.996], [1.022, 4.642, 8.354], [4.654, 8.32, 7.401], [7.123, 1.853, 10.59], [6.326, 9.127, 10.071], [7.579, 8.41, 7.692], [7.849, 2.363, 8.131], [9.863, 1.058, 12.005], [9.134, 9.117, 5.62], [0.752, 1.73, 12.462], [1.551, 3.405, 7.442], [7.053, 4.431, 9.706], [1.189, 8.236, 8.845], [10.496, 3.46, 17.215], [10.17, 5.95, 10.382], [4.517, 8.184, 11.538], [7.139, 3.821, 8.211], [3.469, 5.89, 11.563], [9.204, 5.132, 5.248], [2.224, 5.025, 11.064], [6.347, 9.361, 5.586], [3.873, 10.435, 5.989], [2.233, 4.913, 9.425], [4.88, 1.186, 13.114], [7.524, 7.031, 5.505], [6.141, 6.014, 11.659], [2.178, 1.573, 10.235], [2.306, 0.413, 6.13], [3.918, 10.231, 9.798], [7.704, 5.474, 5.843], [7.001, 9.549, 8.686], [0.225, 5.644, 5.636], [2.143, 3.384, 5.9], [7.676, 8.526, 6.067], [5.615, 3.677, 7.682], [6.231, 4.824, 5.436], [2.024, 1.841, 5.397], [4.931, 6.618, 9.475], [9.649, 1.469, 10.416], [0.423, 7.21, 5.18], [0.58, 5.734, 7.23], [1.295, 9.807, 5.465], [1.266, 4.502, 5.072], [0.193, 8.676, 5.905], [4.783, 6.672, 11.086], [7.396, 5.172, 11.088], [8.269, 1.477, 9.497], [8.682, 6.151, 10.946], [7.332, 2.454, 12.099], [3.52, 4.058, 16.481], [4.978, 9.574, 10.87], [9.071, 6.905, 23.094], [7.278, 0.239, 21.211], [7.322, 9.657, 24.867], [5.574, 8.368, 24.488], [3.763, 0.256, 21.15], [2.076, 4.385, 22.904], [1.847, 2.142, 15.426], [3.826, 1.975, 24.926], [6.431, 2.688, 20.178], [7.578, 3.243, 16.633], [3.775, 5.537, 21.255], [9.078, 3.126, 24.492], [0.323, 0.541, 23.393], [5.58, 4.376, 22.907], [0.327, 1.975, 24.921], [0.383, 7.105, 13.929], [3.876, 8.185, 20.848], [9.1, 0.182, 19.421], [9.072, 8.369, 24.486], [5.6, 9.26, 20.86], [3.819, 9.659, 24.862], [7.323, 7.217, 24.914], [3.679, 2.94, 20.438], [8.843, 2.578, 18.917], [7.035, 5.554, 21.043], [7.438, 8.061, 17.383], [7.323, 5.786, 23.388], [5.356, 0.484, 16.538], [7.335, 8.222, 20.897], [3.79, 7.596, 17.43], [7.26, 1.137, 19.352], [0.355, 0.271, 21.216], [2.073, 9.371, 20.851], [3.821, 7.219, 24.914], [3.824, 4.414, 24.859], [2.042, 4.196, 20.818], [0.422, 6.71, 19.644], [0.319, 9.66, 24.858], [3.822, 5.788, 23.388], [5.457, 4.239, 20.763], [7.232, 5.091, 18.189], [7.328, 1.973, 24.928], [3.824, 0.541, 23.4], [0.325, 4.416, 24.855], [3.694, 6.694, 19.412], [5.577, 9.627, 22.909], [2.074, 6.907, 23.09], [5.578, 3.123, 24.494], [2.076, 1.655, 23.105], [1.908, 0.135, 19.207], [5.573, 6.901, 23.097], [9.263, 7.89, 19.322], [2.071, 9.631, 22.904], [9.076, 4.38, 22.904], [2.076, 3.127, 24.49], [5.577, 1.652, 23.112], [7.65, 6.653, 19.471], [5.753, 6.112, 16.105], [9.074, 1.656, 23.108], [7.325, 0.538, 23.401], [0.648, 2.851, 20.608], [7.322, 0.21, 17.366], [4.823, 5.016, 18.975], [2.072, 8.371, 24.483], [10.083, 9.98, 12.521], [3.754, 1.287, 19.227], [0.323, 5.79, 23.382], [7.328, 4.413, 24.862], [9.068, 9.63, 22.907], [0.253, 1.43, 19.431], [9.143, 9.29, 20.864], [0.324, 7.22, 24.91], [9.448, 5.403, 18.949], [5.566, 4.127, 17.178], [0.392, 8.222, 21.151], [5.622, 7.609, 16.999], [2.05, 5.422, 19.166], [5.495, 10.478, 19.258], [3.616, 0.036, 17.316], [1.948, 9.228, 17.309], [0.553, 5.606, 21.274], [5.19, 2.076, 17.813], [2.098, 8.803, 12.47], [1.432, 9.447, 15.037], [5.698, 7.48, 19.013], [1.874, 3.378, 16.587], [5.901, 2.415, 12.824], [8.786, 4.0, 17.722], [10.277, 10.033, 17.182], [1.174, 4.996, 15.589], [0.797, 7.148, 17.13], [0.769, 8.884, 13.504], [9.31, 7.949, 15.714], [5.512, 8.988, 15.883], [2.089, 2.403, 18.206], [0.003, 6.419, 15.716], [8.668, 9.512, 16.556], [9.142, 5.382, 16.174], [8.434, 10.272, 15.05], [4.999, 0.967, 14.7], [1.991, 8.04, 19.208]]}, "structure_after_r2SCAN": {"cell_angstrom": [10.5, 10.5, 30.0], "elements": "O O Si O Si O O O O O Si Si O O O O O O O Si O O Si O O O O O Si O O O O Si O Si O Si O O Si O O O Si O O O Si O Si Si Si Si Si O O O O O O O O O Si Si Si Si O Si O Si O O O Hf O O O O O O O Hf Hf O O O O O Hf Hf O O O O O O Hf Hf O O Hf O Hf O O Hf Hf O Hf Hf O O Hf O Hf O O Hf O O O O O O Hf O Hf O O Hf O O O Hf O Hf Hf O O Hf Hf O O Lu O W O O O Lu O O O O O W O W O O O W O O O W W O O O O", "tags": "11101100100001111100010011001010101110101001101101000000001100000111111121221212111222211121221111211111122112211222122221212222112211121122211211111111111111111111111111111", "positions_angstrom": [[2.308, 3.601, 11.797], [10.207, 4.648, 9.337], [2.411, 0.316, 9.288], [2.556, 7.418, 8.541], [2.048, 2.038, 11.7], [8.442, 1.647, 12.765], [2.048, 0.667, 7.714], [3.734, 3.728, 5.78], [1.444, 9.579, 9.681], [0.396, 8.59, 7.496], [4.088, 7.032, 8.191], [5.14, 9.681, 6.662], [4.251, 5.845, 7.103], [3.242, 1.326, 12.466], [5.336, 10.452, 12.15], [7.656, 4.019, 12.138], [0.151, 7.317, 9.686], [0.774, 5.64, 11.514], [7.866, 5.01, 7.392], [4.957, 4.532, 6.465], [5.914, 10.472, 7.863], [8.26, 10.469, 9.041], [1.022, 4.642, 8.354], [4.654, 8.32, 7.401], [7.022, 1.863, 10.579], [6.272, 9.122, 10.051], [7.579, 8.41, 7.692], [7.849, 2.363, 8.131], [9.723, 1.08, 11.96], [9.134, 9.117, 5.62], [0.656, 1.637, 12.402], [1.551, 3.405, 7.442], [7.041, 4.45, 9.698], [1.189, 8.236, 8.845], [9.389, 3.401, 16.915], [10.163, 5.943, 10.37], [4.37, 8.204, 11.466], [7.139, 3.821, 8.211], [3.489, 5.822, 11.57], [9.204, 5.132, 5.248], [2.205, 5.013, 11.074], [6.347, 9.361, 5.586], [3.873, 10.435, 5.989], [2.226, 4.909, 9.431], [4.73, 1.163, 13.046], [7.524, 7.031, 5.505], [6.14, 6.114, 11.639], [2.03, 1.625, 10.133], [2.306, 0.413, 6.13], [3.897, 10.321, 9.803], [7.704, 5.474, 5.843], [7.001, 9.549, 8.686], [0.225, 5.644, 5.636], [2.143, 3.384, 5.9], [7.676, 8.526, 6.067], [5.615, 3.677, 7.682], [6.231, 4.824, 5.436], [2.024, 1.841, 5.397], [4.918, 6.606, 9.472], [9.562, 1.581, 10.398], [0.423, 7.21, 5.18], [0.58, 5.734, 7.23], [1.295, 9.807, 5.465], [1.266, 4.502, 5.072], [0.193, 8.676, 5.905], [4.74, 6.692, 11.078], [7.356, 5.202, 11.083], [8.194, 1.5, 9.505], [8.679, 6.129, 10.946], [7.204, 2.467, 12.1], [2.417, 3.839, 16.252], [4.928, 9.588, 10.852], [7.924, 6.743, 22.86], [6.125, 0.075, 20.989], [6.174, 9.496, 24.633], [4.427, 8.207, 24.254], [2.642, 0.109, 20.912], [0.928, 4.223, 22.67], [0.676, 1.991, 15.163], [2.678, 1.813, 24.692], [5.404, 2.561, 20.104], [6.499, 3.183, 16.278], [2.636, 5.391, 21.012], [7.93, 2.964, 24.258], [-0.824, 0.379, 23.159], [4.432, 4.215, 22.673], [-0.82, 1.813, 24.687], [-0.542, 7.027, 13.687], [2.78, 8.032, 20.603], [7.959, 0.065, 19.23], [7.925, 8.208, 24.252], [4.491, 9.119, 20.631], [2.671, 9.497, 24.628], [6.175, 7.056, 24.68], [2.56, 2.813, 20.17], [7.715, 2.446, 18.591], [5.893, 5.417, 20.804], [6.365, 7.92, 17.048], [6.176, 5.624, 23.153], [4.386, 0.376, 16.432], [6.205, 8.061, 20.669], [2.696, 7.517, 17.226], [6.134, 1.042, 19.158], [-0.754, 0.106, 20.974], [0.952, 9.198, 20.634], [2.673, 7.058, 24.679], [2.676, 4.253, 24.625], [0.9, 4.048, 20.58], [-0.703, 6.561, 19.4], [-0.828, 9.499, 24.624], [2.674, 5.626, 23.153], [4.326, 4.089, 20.537], [6.122, 4.957, 17.919], [6.18, 1.811, 24.694], [2.676, 0.379, 23.166], [-0.822, 4.254, 24.621], [2.589, 6.533, 19.17], [4.43, 9.466, 22.675], [0.927, 6.746, 22.856], [4.43, 2.962, 24.26], [0.929, 1.494, 22.871], [0.83, -0.032, 18.99], [4.426, 6.74, 22.863], [8.126, 7.752, 19.084], [0.923, 9.469, 22.67], [7.928, 4.218, 22.67], [0.929, 2.965, 24.256], [4.429, 1.49, 22.878], [6.529, 6.496, 19.245], [4.583, 6.016, 15.831], [7.927, 1.494, 22.874], [6.178, 0.376, 23.166], [-0.469, 2.688, 20.311], [6.289, 0.036, 17.182], [3.733, 4.876, 18.725], [0.925, 8.21, 24.249], [9.769, 9.956, 12.311], [2.646, 1.14, 19.015], [-0.825, 5.628, 23.148], [6.18, 4.252, 24.628], [7.92, 9.469, 22.673], [-0.851, 1.228, 19.185], [8.008, 9.135, 20.635], [-0.824, 7.058, 24.675], [8.332, 5.26, 18.695], [4.466, 4.013, 16.886], [-0.744, 8.066, 20.914], [4.545, 7.512, 16.745], [0.938, 5.268, 18.925], [4.387, 10.337, 19.014], [2.549, 0.03, 17.096], [0.972, 9.092, 17.14], [-0.584, 5.447, 21.022], [4.253, 1.979, 17.705], [1.625, 8.382, 12.465], [0.722, 9.246, 14.902], [4.624, 7.351, 18.732], [0.746, 3.21, 16.34], [5.769, 2.388, 12.814], [7.672, 3.886, 17.434], [9.273, 9.94, 17.023], [0.128, 4.896, 15.337], [-0.303, 6.996, 16.943], [0.202, 8.682, 13.326], [8.335, 7.928, 15.425], [4.364, 8.919, 15.668], [0.92, 2.227, 17.942], [-1.022, 6.317, 15.476], [7.688, 9.42, 16.32], [8.071, 5.357, 15.926], [7.492, 10.31, 14.885], [4.555, 1.043, 14.629], [0.881, 7.875, 19.006]]}, "run_times": ["melt and quench of 2 cells with the learned potential PET-MAD, 64 runs (173 atoms): 2,756 to 6,761 s each on 4 vCPUs (AMD EPYC, Intel Xeon).", "r²SCAN relaxation, 127 runs (173 atoms): 136 to 1,190 s each on 16 vCPUs (AMD EPYC, Intel Xeon).", "HSE06 single point, 4 runs (173 atoms): 491 to 932 s each on 16 vCPUs (AMD EPYC, Intel Xeon)."]}